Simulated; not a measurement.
{"formula": "Y3HfBi5", "space_group": "P6_3/mcm", "property": "relaxed structure and formation energy", "method": {"name": "r²SCAN+rVV10", "program": "dft"}, "notes": ["A learned potential took the relaxation's first steps, and DFT finished it. No distortion of lower symmetry was looked for, except any that an order of spins or orbitals brings, so the crystal may be unstable against one.", "The hull is built from a list of measured and predicted phases of these elements, in the same method. Most of those were relaxed by a learned potential and then loosely by DFT, which in a few left the potential's cell as it was.", "In our tests the cohesive energies of 22 transition metals missed by 0.4 eV per atom on average, and a compound carries its elements' errors in proportion.", "Without spin–orbit coupling, which lowers free atoms of Tl, Pb, Bi and Po, the cohesive energy is too high.", "The states at the Fermi level are averaged over about 0.1 eV.", "A label such as Bi1 counts that element's sites, in the structure's order.", "The formation energy is relative to hcp Y (ferromagnetic in r²SCAN+rVV10, unlike the real metal; the moments lower that metal by about 40 meV per Y atom), hcp Hf and rhombohedral Bi.", "Our list of phases has no other structure of this formula, so none was compared."], "structure": {"cell": {"a": 9.498, "c": 6.364}, "sites": [["Y", "6g", 0.38, 0, 0.25], ["Hf", "2b", 0, 0, 0], ["Bi", "4d", "1/3", "2/3", 0], ["Bi", "6g", 0.7323, 0, 0.25]], "relaxed_in": "r²SCAN+rVV10", "before_relaxation": {"source": "a guess, made by putting other elements into another crystal's structure, and relaxing or resizing it with learned potentials", "space_group": "P6_3/mcm", "cell": {"a": 9.587, "c": 6.433}, "sites": [["Y", "6g", 0.3833, 0, 0.25], ["Hf", "2b", 0, 0, 0], ["Bi", "4d", "1/3", "2/3", 0], ["Bi", "6g", 0.7339, 0, 0.25]]}}, "values": {"formation_energy_eV_per_atom": -0.772, "energy_above_hull_meV_per_atom": 59, "cohesive_energy_eV_per_atom": 4.38, "band_gap_eV": 0.0, "states_at_fermi_level_per_eV_per_atom": 0.38, "unenhanced_sommerfeld_coefficient_mJ_per_K2_per_mol_of_atoms": 0.89, "density_g_per_cm3": 9.95, "volume_Å3_per_atom": 27.62, "magnetic_order": "none", "formation_energy_with_spin_orbit_eV_per_atom": -0.767, "band_gap_with_spin_orbit_eV": 0.0, "states_at_fermi_level_with_spin_orbit_per_eV_per_atom": 0.32, "dimensions_of_bonding": 3, "is_polar": false, "nearest_neighbours_Å": {"Hf–Bi": 3.0, "Bi–Bi": 3.18, "Y–Bi": 3.21}, "neighbours": {"Y": "9 Bi at 3.21 to 3.37 Å", "Hf": "6 Bi at 3.00 Å and 2 Hf at 3.18 Å", "Bi1": "2 Bi at 3.18 Å and 6 Y at 3.37 Å", "Bi2": "2 Hf at 3.00 Å and 5 Y (2 at 3.21, 1 at 3.35 and 2 at 3.36 Å)"}, "shortest_distances_of_other_pairs_Å": {"Y–Y": 3.91, "Y–Hf": 3.94}, "lowest_mixture_of_other_formulas": [{"formula": "YBi", "space_group": "Fm-3m", "share_of_atoms": 0.667, "formation_energy_eV_per_atom": -1.141, "structure_is_from": "the Materials Project"}, {"formula": "HfBi2", "space_group": "I4/mcm", "share_of_atoms": 0.333, "formation_energy_eV_per_atom": -0.211, "structure_is_from": "Alexandria"}], "energy_above_that_mixture_meV_per_atom": 59}, "notes_on_the_results": {"notes": ["The values with spin–orbit coupling rest on a further run, with no atom moved. All the others leave it out. The coupling's change in the states at the Fermi level is only rough, above all near a band's edge, since its tetrahedra aren't corrected for the bands' curvature. The states vary steeply with energy near the Fermi level, so their average can be far from the density at that level itself.", "The relaxed crystal is itself among the listed phases, one built by analogy with a form of La₃HfBi₅.", "No lower state came from starting with parallel spins."], "on_the_method": {"known_error": "On compounds with a large volume per atom in our tests, it missed measured formation enthalpies by 0.06 eV per atom and volumes by 1.7% on average. Its competing phases and elements may have used any of our builds. Put on one zero, their energies agreed within 0.13 meV per atom in nine of ten, but about one magnetic run in fifty ended in another state."}}, "run_times": {"relaxation_and_ground_state": ["The learned potential PET-MAD, first guess at the structure, which DFT may not use (18 atoms): 10 s on 4 vCPUs (AMD EPYC).", "r²SCAN+rVV10 single point, 2 runs (18 atoms): 28 s (96 k-points, light settings) and 46 s (36 k-points, spin-polarised) on 4 vCPUs (Intel Xeon).", "r²SCAN+rVV10 single point, 3 runs (18 atoms): from 15 s to 17 s (both of those: 96 k-points, spin-polarised, light settings) on 16 vCPUs (Intel Xeon), summing to 47 s.", "r²SCAN+rVV10 relaxation, 2 runs (18 atoms, 5 steps): 18 s (96 k-points) and 33 s (216 k-points) on 16 vCPUs (Intel Xeon).", "r²SCAN+rVV10 single point with band energies (18 atoms, 150 k-points, bands at 72 k-points): 48 s on 16 vCPUs (Intel Xeon).", "r²SCAN+rVV10 single point with density of states (18 atoms, 45 k-points, 360-point k-mesh for the density of states): 23 s on 16 vCPUs (Intel Xeon).", "r²SCAN+rVV10+SOC single point with density of states (18 atoms, 45 k-points, 360-point k-mesh for the density of states): 52 s on 16 vCPUs (Intel Xeon).", "Together these used 65 vCPU-minutes."]}}